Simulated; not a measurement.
{"formula": "CsHgScF6", "space_group": "P312", "property": "spin–orbit splittings at the band edges", "method": {"name": "r²SCAN with spin–orbit coupling", "program": "dft", "known_error": "In our tests on 11 semiconductors with no atom heavier than tellurium, r²SCAN's split-off energies were typically 5% under the measured ones (in Carrier and Wei, arXiv:cond-mat/0403409), while its gaps are usually too narrow, and its spin splittings have had only one test against measurement (Sakano et al., arXiv:1205.3005)."}, "notes": ["The bands, and so the gap, were made self-consistent with spin–orbit coupling, with no atom moved.", "Coordinates of k are in the reciprocal axes of the conventional cell.", "The remaining notes are on the crystal's structure and ground state.", "The gap of a halide in r²SCAN is typically 25 to 35% too narrow, by our tests.", "With spin–orbit coupling a gap in r²SCAN is usually too narrow, so it needn't be nearer the real one than the gap without."], "values": {"r²SCAN_gap_without_the_coupling_eV": 4.04, "r²SCAN_gap_with_the_coupling_eV": 3.9, "valence_top_at": "near k = (0, 0, 0.17)", "conduction_bottom_at": "Γ", "valence_spin_splitting_meV": 17, "valence_spin_splitting_coefficient_α_eV_Å": 0.06, "conduction_spin_splitting_meV": 0, "conduction_spin_splitting_coefficient_α_eV_Å": "under 0.05"}, "structure": {"cell": {"a": 5.933, "c": 6.211}, "sites": [["Cs", "1a", 0, 0, 0], ["Hg", "1d", "1/3", "2/3", 0.5], ["Sc", "1f", "2/3", "1/3", 0.5], ["F", "6l", 0.4049, 0.035, 0.3155]], "relaxed_in": "r²SCAN", "starting_structure": "a calculated one from the Alexandria database"}, "ground_state": {"method": "r²SCAN", "program": "dft", "energy_above_hull_meV_per_atom": 47, "magnetic_order": "none"}, "notes_on_the_results": {"notes": ["Without the coupling, neither edge is a threefold level that lies clear of the other bands, so no split-off energy is given.", "Spins at the valence edge: the band's two branches lie 17 meV apart. The edge lies 0.169 Å⁻¹ from Γ, where time reversal makes them meet, and 2.9 meV higher than the band there. Near Γ they part by 2αk, with a linear coefficient α of 0.06 eV Å along [0 0 1] and under 0.05 across it. The spins keep mostly to one axis, along [0 0 1]. Their component along it makes up 100% of their squared length, with each direction of k weighted by its splitting squared. But the spin–orbit field that splits the branches keeps less to one axis than the spins do, since they follow it more fully along some axes than along others. The field's share, which is the largest α² over the sum of α² along α's three principal axes, is 68%, and counts as the overall share. Rashba's pattern makes up 0% of the spins' squared length, with the same weights.", "Spins at the conduction edge: the band's two branches lie within 1 meV of each other. Near Γ they have no splitting that is linear in k, or one with a coefficient under 0.05 eV Å."]}, "run_times": {"this_property": ["r²SCAN+SOC single point with band energies (9 atoms, 4×4×4 k-mesh, with a search for the band edges over many further k-points): 17 s on 16 vCPUs (Intel Xeon)."]}}